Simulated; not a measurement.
{"formula": "CaLaAgTe3", "space_group": "P2_1/m", "property": "point defect", "of": {"defect": "La on Ca's site"}, "method": {"name": "HSE06 supercell at one k-point, with the atoms held where r²SCAN+rVV10 left them after a search in PBEsol, and corrected for its size", "program": "VASP 6.6.1, with our DFT code for the band gap and the permittivities, and pydefect 0.10.1 for the correction"}, "notes": ["Charges from +1 to −1 were calculated, in a supercell of 48 atoms whose images lie 11.7 Å apart. There, at one mean-value k-point, away from Γ, VASP relaxed ten defect structures with PBEsol, and then, with r²SCAN+rVV10, the best at each charge that the defect held. A relaxation stops, often at its first step in the second functional, once it is predicted to gain under 4 meV more in the first or 8 meV in the second, and that gain is counted. One that runs out of steps may have up to 50 meV left. The size correction (after Kumagai and Oba) uses a static permittivity of 12.6 to 17.5 by axis.", "Only the nearest neighbours are listed, so longer bonds may be left out.", "A shallow level's depth isn't the hybrid's own, since the model takes its mass and permittivity from the study in r²SCAN.", "The remaining notes are on the crystal's structure and ground state.", "r²SCAN+rVV10 puts Cu's and Ag's filled d levels too high, so such a compound's gap is typically 0.6 to 1.1 eV too narrow, and can close.", "With spin–orbit coupling a gap in r²SCAN+rVV10 is usually too narrow, so it needn't be nearer the real one than the gap without."], "caution": "Some of these results are doubtful; see the notes after them.", "structure": {"cell": {"a": 8.944, "b": 4.37, "c": 9.805, "beta": 102.97}, "sites": [["Ag", "2e", 0.0803, 0.25, 0.0794], ["Ca", "2e", 0.6685, 0.25, 0.6651], ["La", "2e", 0.1865, 0.25, 0.7419], ["Te", "2e", 0.0867, 0.25, 0.3697], ["Te", "2e", 0.5815, 0.25, 0.3374], ["Te", "2e", 0.7459, 0.25, 0.9963]], "relaxed_in": "r²SCAN+rVV10", "starting_structure": "a calculated one from the Alexandria database"}, "values": {"host_band_gap_eV": 1.25, "stable_charges": [1, 0], "transition_levels": [{"charges": "+1/0", "above_valence_band_eV": 1.23, "below_conduction_band_eV": 0.03, "kind": "shallow donor"}]}, "ground_state": {"method": "r²SCAN+rVV10", "program": "our DFT code", "energy_above_hull_meV_per_atom": 21, "magnetic_order": "none"}, "notes_on_the_results": {"notes": ["VASP then ran HSE06 on two of the defect's structures and on the perfect cell, with the atoms held. Those are the states that were stable in r²SCAN or might become so, with any other spin that lay lowest in PBEsol but that neither of the two could hold, and the hybrid hasn't tested any other charge. The valence-band top is the perfect cell's highest level, moved by r²SCAN's step from its k-point to the true top, and the gap of 1.3 eV is HSE06's by our DFT code. These values leave out spin–orbit coupling, which narrows the ground state's gap by 0.20 eV.", "As the Fermi level rises through the gap, the defect's charge goes from +1 to 0. (+1/0) is shallow: no deeper state of its electron was found, and a hydrogen-like model with a calculated band mass of 0.41 free-electron masses binds it by roughly 0.025 eV. No negative state was found to be stable in the gap.", "Counting from the valence-band top, the study from r²SCAN+rVV10's energies, in the same gap, has (+1/0) shallow, about 0.025 eV from the conduction-band bottom by a hydrogen-like model.", "At a charge of +1, it has 6 Te at 3.14 to 3.19 Å and 2 Ag at 3.67 Å, where Ca had 6 Te at 3.12 to 3.17 Å and 2 Ag at 3.68 Å.", "In HSE06 some of the charge is in a band at a charge of 0, so that state is left out.", "Where La has a partly filled d or f shell, its levels are less sure, since its structures and spins come from semilocal functionals, and a hybrid too can misplace such a shell. Much of the conduction-band bottom lies on La, whose 4f levels r²SCAN+rVV10 misplaces, so the defect's levels are less sure than usual. At a charge of −1 the extra electrons spread widely from each of the search's usual starting structures that settled in PBEsol, whose conduction band lies too low. So four distorted starting structures were relaxed again at a k-point where that band lies 0.46 eV higher. None gave a settled structure with those electrons localised in the gap. A DX centre isn't ruled out.", "These further numbers aren't settled. A state at a charge of 0 isn't counted, since some of the charge is in a band. If it is counted, then by HSE06's own states, at +1 and 0, (+1/0) lies 0.11 eV inside the conduction band. The energy of so spread an electron depends on the cell. At its one k-point, the perfect crystal's lowest empty level lies 0.45 eV above the conduction-band bottom, and the electron gains up to 0.09 eV by exchange with itself."], "on_the_method": {"known_error": "This sort of defect wasn't checked systematically, but donors' levels deeper than 0.1 eV were 0.3 eV from measured ones on average, and anion vacancies' 0.5 eV."}}, "run_times": {"this_property": ["Our DFT code, r²SCAN single point, 2 runs (12 atoms): 14 s (24 k-points) and 23 s (100 k-points) on 4 vCPUs (AMD EPYC).", "Our DFT code, r²SCAN single point with band energies, 2 runs (12 atoms, 72 k-points): 11 s (bands at 33 k-points) and 19 s (bands at 124 k-points) on 16 vCPUs (AMD EPYC).", "Our DFT code, r²SCAN single point with band energies, 2 runs (12 atoms): 15 s (48 k-points, bands at 4 k-points) and 20 s (72 k-points, bands at 22 k-points) on 4 vCPUs.", "Our DFT code, HSE06 single point with band energies (12 atoms, 48 k-points, bands at 3 k-points): 2.3 min on 32 vCPUs (Intel Xeon).", "Our DFT code, HSE06 single point (12 atoms, 48 k-points): 97 s on 32 vCPUs (Intel Xeon).", "Our DFT code, r²SCAN DFPT Γ-point phonons, permittivity and Born charges with their ground state (12 atoms, 72 k-points, further k-points of its own for the field's response): 1.9 min on 16 vCPUs (AMD EPYC).", "pydefect, finite-size charge corrections, 10 runs: 2 s each on 4 vCPUs, summing to 20 s.", "Its runs, timed or not, include those on the perfect crystal, and the semilocal search for the defect's structures."]}}